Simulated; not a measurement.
{"material": "Ge/GaAs₀.₈₁₂₅P₀.₁₈₇₅ on GaP₀.₅₆₂₅Sb₀.₄₃₇₅(110)", "family": "junctions between semiconductors of different families", "design": {"substrate": "GaP0.5625Sb0.4375", "face": "110", "first": "Ge", "second": "GaAs0.8125P0.1875"}, "junction": "Ge/GaAs₀.₈₁₂₅P₀.₁₈₇₅ on GaP₀.₅₆₂₅Sb₀.₄₃₇₅(110)", "substrate": "GaP0.5625Sb0.4375", "face": "110", "method": "VASP. Each layer is strained to the substrate's lattice and relaxed in r²SCAN+rVV10. Its band edges are HSE06's, plus the shift that spin–orbit coupling gives the valence edge in r²SCAN. A superlattice of the two, relaxed in r²SCAN, lines them up. An alloy's conduction edge is the centre of its lowest unfolded valley. Its valence edge comes from the centre of its cell's three top levels, split again by the standard three-band formula, with its parents' calculated splitting under this strain and the cell's own strength of spin–orbit coupling.", "check_against_measurements": {"summary": "Against 14 measured junctions between families, the barrier for holes missed by 0.38 eV on average and by up to 0.75. Ten have germanium or its tin alloy as one side, six of them from one laboratory, and all ten steps came out too large in size. Only two join a III–V to a II–VI, and both came out about 0.2 eV too small. The other two, with silicon and copper chloride, came out 0.6 eV too small, and silicon-rich layers were left out of these rules after that was seen. Ten were measured on (001), where the offset depends on the interface's make-up, and all were calculated on (110). Barriers for electrons missed by 0.34 on average, their changes were no better than predicting none, and the gaps weren't scored.", "properties": {"barrier for holes": {"bar": "missed, with values 0.38 eV off on average against a bar of 0.34, though its error in a change is 0.17 where predicting no change has 0.49", "least_change_taken_as_resolved": "0.65 eV"}}, "failed": {"barrier for electrons": "an error in a change of 0.34 eV, against a bar of 0.17 and 0.33 for predicting no change"}}, "limits": "The atoms are at rest and the interfaces abrupt. Each layer is taken as coherent and uniform, whether or not it could be grown so. This method's gaps are mostly too small, by up to about 0.3 eV in cubic III–V compounds, 0.5 in cubic II–VI ones and 0.9 in ZnO, so it can close a narrow gap that is really open. Real interfaces between families mix and dope each other, which is left out. Against the centre of the top levels in cells of 256 atoms, in r²SCAN without spin–orbit coupling, an alloy's valence edge was mostly within 0.04 eV, but up to 0.12 too low in alloys of very unlike anions, whose highest, partly localised level lay up to 0.18 above it. The small cell also mixes the valleys, so the conduction edge can lie 0.3 eV above the cell's lowest level, and is then uncertain by about 0.1.", "definition": "A barrier is the step in energy that a carrier meets in passing from the first layer into the second, as the mean of the superlattice's two interfaces. For electrons it is the second layer's conduction edge less the first's, and for holes the first layer's valence edge less the second's.", "barriers_eV": {"HSE06": {"electrons": 0.066, "holes": 0.627}, "HSE06 with spin–orbit coupling": {"electrons": 0.066, "holes": 0.635}}, "alignment_as_calculated": "of type I, with both carriers in the first layer, though its smaller barrier is near enough to zero for the method's error to change the type", "first_layer": {"material": "Ge", "cell": "four atoms", "unstrained_a_by_Vegards_law_A": 5.65, "mean_strain_in_plane_percent": 1.42, "strain_along_growth_axis_percent": -0.55, "mean_tensile_stress_in_plane_GPa": 2.3, "mean_bond_lengths_A": {"Ge–Ge": 2.465}, "band_gap_eV": {"HSE06": 0.508, "HSE06 with spin–orbit coupling": 0.452}, "HSE06_valleys_above_conduction_edge_eV": {"L": [0.0, 0.0, 0.21, 0.21], "Γ": [0.02], "Δ": [0.42, 0.42, 0.48], "X": [0.63, 0.63, 0.55]}, "r2SCAN_splitting_of_top_two_valence_bands_eV": 0.131, "structure_before_relaxing": {"cell_A": [[4.052, 0.0, 0.0], [0.0, 5.73, 0.0], [0.0, 0.0, 3.962]], "symbols": ["Ge", "Ge", "Ge", "Ge"], "positions_A": [[0.0, 0.0, 0.99], [0.0, 1.432, 2.971], [2.026, 2.865, 2.971], [2.026, 4.298, 0.99]]}, "structure_after_relaxing": {"cell_A": [[4.052, 0.0, 0.0], [0.0, 5.73, 0.0], [0.0, 0.0, 3.973]], "symbols": ["Ge", "Ge", "Ge", "Ge"], "positions_A": [[-0.0, -0.007, 0.993], [0.0, 1.439, 2.98], [2.026, 2.858, 2.98], [2.026, 4.304, 0.993]]}}, "second_layer": {"material": "GaAs0.8125P0.1875", "cell": "one special quasirandom structure of 32 atoms", "unstrained_a_by_Vegards_law_A": 5.611, "mean_strain_in_plane_percent": 2.12, "strain_along_growth_axis_percent": -1.05, "mean_tensile_stress_in_plane_GPa": 3.5, "mean_bond_lengths_A": {"Ga–As": 2.468, "Ga–P": 2.404}, "band_gap_eV": {"HSE06": 1.201, "HSE06 with spin–orbit coupling": 1.153}, "HSE06_valleys_above_conduction_edge_eV": {"Γ": [0.0], "L": [0.26, 0.26, 0.56, 0.56], "X": [0.74, 0.74, 0.68], "Δ": [0.69, 0.69, 0.72]}, "splitting_of_top_two_valence_bands_from_its_parents_under_this_strain_eV": 0.181, "small_cells_own_highest_level_above_the_valence_edge_eV": 0.003, "structure_before_relaxing": {"cell_A": [[8.103, 0.0, 0.0], [0.0, 11.46, 0.0], [0.0, 0.0, 7.836]], "symbols": ["Ga", "As", "Ga", "As", "Ga", "As", "Ga", "As", "Ga", "As", "Ga", "As", "Ga", "As", "Ga", "P", "Ga", "As", "Ga", "As", "Ga", "As", "Ga", "P", "Ga", "As", "Ga", "As", "Ga", "As", "Ga", "P"], "positions_A": [[0.0, 0.0, 0.979], [0.0, 1.432, 2.938], [2.026, 2.865, 2.938], [2.026, 4.298, 0.979], [0.0, 0.0, 4.897], [0.0, 1.432, 6.856], [2.026, 2.865, 6.856], [2.026, 4.298, 4.897], [0.0, 5.73, 0.979], [0.0, 7.162, 2.938], [2.026, 8.595, 2.938], [2.026, 10.028, 0.979], [0.0, 5.73, 4.897], [0.0, 7.162, 6.856], [2.026, 8.595, 6.856], [2.026, 10.028, 4.897], [4.052, 0.0, 0.979], [4.052, 1.432, 2.938], [6.078, 2.865, 2.938], [6.078, 4.298, 0.979], [4.052, 0.0, 4.897], [4.052, 1.432, 6.856], [6.078, 2.865, 6.856], [6.078, 4.298, 4.897], [4.052, 5.73, 0.979], [4.052, 7.162, 2.938], [6.078, 8.595, 2.938], [6.078, 10.028, 0.979], [4.052, 5.73, 4.897], [4.052, 7.162, 6.856], [6.078, 8.595, 6.856], [6.078, 10.028, 4.897]]}, "structure_after_relaxing": {"cell_A": [[8.103, 0.0, 0.0], [0.0, 11.46, 0.0], [0.0, 0.0, 7.851]], "symbols": ["Ga", "As", "Ga", "As", "Ga", "As", "Ga", "As", "Ga", "As", "Ga", "As", "Ga", "As", "Ga", "P", "Ga", "As", "Ga", "As", "Ga", "As", "Ga", "P", "Ga", "As", "Ga", "As", "Ga", "As", "Ga", "P"], "positions_A": [[-0.006, 0.0, 0.981], [-0.006, 1.432, 2.967], [2.026, 2.844, 2.954], [2.026, 4.31, 0.981], [0.001, -0.081, 4.907], [-0.006, 1.432, 6.847], [2.026, 2.844, 6.86], [2.026, 4.313, 4.907], [-0.003, 5.741, 0.981], [-0.009, 7.185, 2.967], [2.026, 8.608, 2.999], [2.026, 10.036, 0.981], [-0.048, 5.683, 4.907], [-0.009, 7.185, 6.847], [2.026, 8.608, 6.815], [2.026, 10.035, 4.907], [4.058, 0.0, 0.981], [4.058, 1.432, 2.967], [6.078, 2.877, 2.996], [6.078, 4.307, 0.981], [4.051, -0.081, 4.907], [4.058, 1.432, 6.847], [6.078, 2.877, 6.819], [6.078, 4.304, 4.907], [4.055, 5.741, 0.981], [4.061, 7.185, 2.967], [6.078, 8.621, 2.991], [6.078, 10.04, 0.981], [4.1, 5.683, 4.907], [4.061, 7.185, 6.847], [6.078, 8.621, 6.823], [6.078, 10.038, 4.907]]}}, "superlattice_before_relaxing": {"cell_A": [[8.103, 0.0, 0.0], [0.0, 11.46, 0.0], [0.0, 0.0, 31.595]], "symbols": ["Ge", "Ge", "Ge", "Ge", "Ge", "Ge", "Ge", "Ge", "Ge", "Ge", "Ge", "Ge", "Ge", "Ge", "Ge", "Ge", "Ge", "Ge", "Ge", "Ge", "Ge", "Ge", "Ge", "Ge", "Ge", "Ge", "Ge", "Ge", "Ge", "Ge", "Ge", "Ge", "Ge", "Ge", "Ge", "Ge", "Ge", "Ge", "Ge", "Ge", "Ge", "Ge", "Ge", "Ge", "Ge", "Ge", "Ge", "Ge", "Ge", "Ge", "Ge", "Ge", "Ge", "Ge", "Ge", "Ge", "Ge", "Ge", "Ge", "Ge", "Ge", "Ge", "Ge", "Ge", "Ga", "As", "Ga", "As", "Ga", "As", "Ga", "As", "Ga", "As", "Ga", "As", "Ga", "As", "Ga", "P", "Ga", "As", "Ga", "As", "Ga", "As", "Ga", "P", "Ga", "As", "Ga", "As", "Ga", "As", "Ga", "P", "Ga", "As", "Ga", "As", "Ga", "As", "Ga", "As", "Ga", "As", "Ga", "As", "Ga", "As", "Ga", "P", "Ga", "As", "Ga", "As", "Ga", "As", "Ga", "P", "Ga", "As", "Ga", "As", "Ga", "As", "Ga", "P"], "positions_A": [[0.0, 11.453, 0.993], [0.0, 1.439, 2.98], [2.026, 2.858, 2.98], [2.026, 4.304, 0.993], [0.0, 11.453, 4.966], [0.0, 1.439, 6.953], [2.026, 2.858, 6.953], [2.026, 4.304, 4.966], [0.0, 11.453, 8.939], [0.0, 1.439, 10.926], [2.026, 2.858, 10.926], [2.026, 4.304, 8.939], [0.0, 11.453, 12.913], [0.0, 1.439, 14.899], [2.026, 2.858, 14.899], [2.026, 4.304, 12.913], [0.0, 5.723, 0.993], [0.0, 7.169, 2.98], [2.026, 8.588, 2.98], [2.026, 10.034, 0.993], [0.0, 5.723, 4.966], [0.0, 7.169, 6.953], [2.026, 8.588, 6.953], [2.026, 10.034, 4.966], [0.0, 5.723, 8.939], [0.0, 7.169, 10.926], [2.026, 8.588, 10.926], [2.026, 10.034, 8.939], [0.0, 5.723, 12.913], [0.0, 7.169, 14.899], [2.026, 8.588, 14.899], [2.026, 10.034, 12.913], [4.052, 11.453, 0.993], [4.052, 1.439, 2.98], [6.078, 2.858, 2.98], [6.078, 4.304, 0.993], [4.052, 11.453, 4.966], [4.052, 1.439, 6.953], [6.078, 2.858, 6.953], [6.078, 4.304, 4.966], [4.052, 11.453, 8.939], [4.052, 1.439, 10.926], [6.078, 2.858, 10.926], [6.078, 4.304, 8.939], [4.052, 11.453, 12.913], [4.052, 1.439, 14.899], [6.078, 2.858, 14.899], [6.078, 4.304, 12.913], [4.052, 5.723, 0.993], [4.052, 7.169, 2.98], [6.078, 8.588, 2.98], [6.078, 10.034, 0.993], [4.052, 5.723, 4.966], [4.052, 7.169, 6.953], [6.078, 8.588, 6.953], [6.078, 10.034, 4.966], [4.052, 5.723, 8.939], [4.052, 7.169, 10.926], [6.078, 8.588, 10.926], [6.078, 10.034, 8.939], [4.052, 5.723, 12.913], [4.052, 7.169, 14.899], [6.078, 8.588, 14.899], [6.078, 10.034, 12.913], [8.097, 0.0, 16.874], [8.097, 1.432, 18.859], [2.026, 2.844, 18.847], [2.026, 4.31, 16.874], [0.001, 11.379, 20.8], [8.097, 1.432, 22.74], [2.026, 2.844, 22.752], [2.026, 4.313, 20.8], [8.1, 5.741, 16.874], [8.094, 7.185, 18.859], [2.026, 8.608, 18.892], [2.026, 10.036, 16.874], [8.055, 5.683, 20.8], [8.094, 7.185, 22.74], [2.026, 8.608, 22.707], [2.026, 10.035, 20.8], [4.058, 0.0, 16.874], [4.058, 1.432, 18.859], [6.078, 2.877, 18.888], [6.078, 4.307, 16.874], [4.051, 11.379, 20.8], [4.058, 1.432, 22.74], [6.078, 2.877, 22.711], [6.078, 4.304, 20.8], [4.055, 5.741, 16.874], [4.061, 7.185, 18.859], [6.078, 8.621, 18.884], [6.078, 10.04, 16.874], [4.1, 5.683, 20.8], [4.061, 7.185, 22.74], [6.078, 8.621, 22.716], [6.078, 10.038, 20.8], [8.097, 0.0, 24.725], [8.097, 1.432, 26.711], [2.026, 2.844, 26.698], [2.026, 4.31, 24.725], [0.001, 11.379, 28.651], [8.097, 1.432, 30.591], [2.026, 2.844, 30.604], [2.026, 4.313, 28.651], [8.1, 5.741, 24.725], [8.094, 7.185, 26.711], [2.026, 8.608, 26.743], [2.026, 10.036, 24.725], [8.055, 5.683, 28.651], [8.094, 7.185, 30.591], [2.026, 8.608, 30.559], [2.026, 10.035, 28.651], [4.058, 0.0, 24.725], [4.058, 1.432, 26.711], [6.078, 2.877, 26.74], [6.078, 4.307, 24.725], [4.051, 11.379, 28.651], [4.058, 1.432, 30.591], [6.078, 2.877, 30.562], [6.078, 4.304, 28.651], [4.055, 5.741, 24.725], [4.061, 7.185, 26.711], [6.078, 8.621, 26.735], [6.078, 10.04, 24.725], [4.1, 5.683, 28.651], [4.061, 7.185, 30.591], [6.078, 8.621, 30.567], [6.078, 10.038, 28.651]]}, "superlattice_after_relaxing": {"cell_A": [[8.103, 0.0, 0.0], [0.0, 11.46, 0.0], [0.0, 0.0, 31.595]], "symbols": ["Ge", "Ge", "Ge", "Ge", "Ge", "Ge", "Ge", "Ge", "Ge", "Ge", "Ge", "Ge", "Ge", "Ge", "Ge", "Ge", "Ge", "Ge", "Ge", "Ge", "Ge", "Ge", "Ge", "Ge", "Ge", "Ge", "Ge", "Ge", "Ge", "Ge", "Ge", "Ge", "Ge", "Ge", "Ge", "Ge", "Ge", "Ge", "Ge", "Ge", "Ge", "Ge", "Ge", "Ge", "Ge", "Ge", "Ge", "Ge", "Ge", "Ge", "Ge", "Ge", "Ge", "Ge", "Ge", "Ge", "Ge", "Ge", "Ge", "Ge", "Ge", "Ge", "Ge", "Ge", "Ga", "As", "Ga", "As", "Ga", "As", "Ga", "As", "Ga", "As", "Ga", "As", "Ga", "As", "Ga", "P", "Ga", "As", "Ga", "As", "Ga", "As", "Ga", "P", "Ga", "As", "Ga", "As", "Ga", "As", "Ga", "P", "Ga", "As", "Ga", "As", "Ga", "As", "Ga", "As", "Ga", "As", "Ga", "As", "Ga", "As", "Ga", "P", "Ga", "As", "Ga", "As", "Ga", "As", "Ga", "P", "Ga", "As", "Ga", "As", "Ga", "As", "Ga", "P"], "positions_A": [[-0.003, 11.478, 1.029], [0.001, 1.526, 2.97], [2.026, 2.948, 2.985], [2.026, 4.329, 0.959], [-0.0, 11.525, 4.951], [-0.0, 1.508, 6.941], [2.026, 2.927, 6.957], [2.026, 4.376, 4.975], [-0.0, 11.524, 8.928], [-0.0, 1.51, 10.912], [2.026, 2.93, 10.93], [2.026, 4.374, 8.942], [-0.0, 11.539, 12.901], [0.002, 1.473, 14.916], [2.026, 2.891, 14.86], [2.026, 4.391, 12.912], [-0.0, 5.754, 1.016], [0.001, 7.25, 2.968], [2.026, 8.672, 2.969], [2.026, 10.06, 0.944], [0.0, 5.795, 4.953], [-0.0, 7.239, 6.941], [2.026, 8.659, 6.952], [2.026, 10.105, 4.963], [0.0, 5.794, 8.928], [-0.0, 7.242, 10.912], [2.026, 8.661, 10.934], [2.026, 10.104, 8.942], [0.0, 5.809, 12.9], [0.001, 7.198, 14.918], [2.026, 8.617, 14.875], [2.026, 10.119, 12.922], [4.055, 11.478, 1.029], [4.05, 1.526, 2.97], [6.078, 2.945, 2.969], [6.078, 4.332, 0.943], [4.052, 11.525, 4.951], [4.052, 1.508, 6.941], [6.078, 2.928, 6.953], [6.078, 4.375, 4.965], [4.052, 11.524, 8.928], [4.052, 1.51, 10.912], [6.078, 2.93, 10.934], [6.078, 4.374, 8.942], [4.052, 11.539, 12.901], [4.05, 1.473, 14.916], [6.078, 2.888, 14.874], [6.078, 4.39, 12.921], [4.052, 5.754, 1.016], [4.051, 7.25, 2.968], [6.078, 8.667, 2.974], [6.078, 10.062, 0.958], [4.051, 5.795, 4.953], [4.052, 7.239, 6.941], [6.078, 8.659, 6.953], [6.078, 10.104, 4.965], [4.052, 5.794, 8.928], [4.052, 7.242, 10.912], [6.078, 8.661, 10.933], [6.078, 10.104, 8.942], [4.051, 5.809, 12.9], [4.05, 7.198, 14.918], [6.078, 8.612, 14.869], [6.078, 10.118, 12.92], [8.101, -0.02, 16.845], [8.094, 1.35, 18.878], [2.026, 2.753, 18.852], [2.026, 4.267, 16.902], [0.0, 11.307, 20.817], [8.097, 1.363, 22.752], [2.026, 2.775, 22.75], [2.026, 4.242, 20.794], [8.103, 5.715, 16.856], [8.094, 7.11, 18.879], [2.026, 8.528, 18.91], [2.026, 9.999, 16.918], [8.054, 5.613, 20.815], [8.095, 7.116, 22.753], [2.026, 8.538, 22.713], [2.026, 9.966, 20.809], [4.055, -0.02, 16.845], [4.061, 1.35, 18.878], [6.078, 2.795, 18.905], [6.078, 4.27, 16.919], [4.051, 11.307, 20.817], [4.058, 1.363, 22.752], [6.078, 2.807, 22.718], [6.078, 4.233, 20.808], [4.052, 5.715, 16.856], [4.061, 7.11, 18.879], [6.078, 8.543, 18.896], [6.078, 10.001, 16.903], [4.101, 5.613, 20.815], [4.06, 7.116, 22.753], [6.078, 8.552, 22.72], [6.078, 9.968, 20.806], [8.098, -0.07, 24.735], [8.097, 1.362, 26.723], [2.026, 2.773, 26.693], [2.026, 4.24, 24.721], [0.0, 11.292, 28.653], [8.095, 1.381, 30.578], [2.026, 2.809, 30.636], [2.026, 4.232, 28.645], [8.101, 5.671, 24.735], [8.095, 7.115, 26.721], [2.026, 8.536, 26.732], [2.026, 9.967, 24.723], [8.055, 5.602, 28.654], [8.095, 7.141, 30.576], [2.026, 8.587, 30.578], [2.026, 9.956, 28.631], [4.057, -0.07, 24.735], [4.058, 1.362, 26.723], [6.078, 2.805, 26.728], [6.078, 4.239, 24.723], [4.052, 11.292, 28.653], [4.06, 1.381, 30.578], [6.078, 2.854, 30.582], [6.078, 4.225, 28.632], [4.054, 5.671, 24.735], [4.06, 7.115, 26.721], [6.078, 8.549, 26.724], [6.078, 9.972, 24.723], [4.101, 5.602, 28.654], [4.06, 7.141, 30.576], [6.078, 8.601, 30.591], [6.078, 9.957, 28.633]]}, "run_times": ["r²SCAN+rVV10 relaxation of a strained layer in VASP, 2 runs (4 to 32 atoms): 121 to 1,693 s each on 16 vCPUs (Intel Xeon).", "r²SCAN and HSE06 levels of a strained layer in VASP, 2 runs (4 to 32 atoms): 302 to 2,296 s each on 16 vCPUs (AMD EPYC, Intel Xeon).", "r²SCAN levels of a strained layer, without and with spin–orbit coupling, in VASP, 2 runs (4 to 32 atoms): 54 to 680 s each on 16 vCPUs (Intel Xeon).", "r²SCAN relaxation of the superlattice in VASP (128 atoms): 2,457 s on 60 vCPUs (AMD EPYC)."]}